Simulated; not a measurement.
{"step": "RhCl(PF3)2* → Rh(PF3)2* + Cl*", "covered_by": "CO*, 12 in the cell, or 7.6 a nm²", "face": "Rh(111)", "about": "Part of a network of reactions for the thermal atomic layer deposition of Rh on itself. The slab was cut from the crystal at rev-vdW-DF2's lattice (a = 3.811 Å), and is 6.6 Å thick, with its lowest 50% of atoms held. In rev-vdW-DF2's tests of this slab with Cl, CO and an adatom, a finer k-mesh than the energies' moved an energy of adsorption by up to 0.01 eV (0.6%), a wider cell (where the site was the same) by 0.04 eV (2.1%), and more held layers by 0.06 eV (3.0%), where the percentages are of those energies' mean size. The clean slab has no moment in rev-vdW-DF2, but r²SCAN+rVV10 has a magnetic state that is 3 meV an atom lower, which isn't used.", "method": "Plane-wave PAW DFT in our DFT code. rev-vdW-DF2 made the structures and vibrations, from starts that learned potentials proposed, and r²SCAN+rVV10, optB88-vdW and RPBE are single points on those structures. optB88-vdW is close kin to rev-vdW-DF2, so their agreement shows little. RPBE has no dispersion, so it binds large fragments too weakly, to the slab and to each other. A star marks what is adsorbed. Energies are electronic, with no zero-point energy unless they say so. PET-MAD ran with D3 dispersion. The slab is Rh100, with its lowest 50 atoms held, in a cell of 1.57 nm² by 25 Å, with a dipole correction. Its k-mesh is 2×2 shifted for structures and 3×3 for energies, which are extrapolated from a Gaussian smearing of 0.2 eV. Each energy had a search for lower electronic states. rev-vdW-DF2's also tested for a magnet, and the other methods have spin only where it found one. In a bond or a structure the slab's atoms are marked (s) and the layer's (l), and z is from the slab's highest atom under the layer alone. Atoms count as bonded within 1.22 times the sum of their covalent radii plus 0.1 Å, and hollows of different stacking aren't told apart. Wavenumbers are with the slab held still, so by the reduced mass the stretch of a bond to one of its atoms is too low, by up to about half where that atom is much the lighter. The layer is held still too, so the stretch of a heavy atom's bond to one of its light atoms can be several times too low. The layer's copies are spectators, and whatever the equation names is added to them. Every structure has that same count, which stay whole on the slab but are arranged anew, and its energy is taken against the layer alone, as its own search arranged it, which needn't be the lowest way. What is added can squeeze the spectators into the rest of a small cell, which can cost more than on a wide face at this coverage. Only a metal atom that is added, bare or in a complex, may bond to spectators, and not if one of its ligands is their like. Any other bond to one counts as another species, and so as another step. Whether such a layer would form, or last at a process's temperature, isn't tested here. Each reactant and product is at its lowest found, in a cell of its own with the whole layer. But RhCl(PF3)2* was sought by landing the free molecule, so a lower form may lie behind a barrier. A path may pass through such a form, and the values still count from the given one.", "the_layer_alone_in_rev-vdW-DF2": {"copies_by_their_bonds": {"C to 3 Rh": 9, "C to 1 Rh": 3}}, "search": "The learned potential PET-MAD began 18 scans and 40 guesses with the bonds half made, tried tops in 96 further arrangements of the spectators, and refined the lowest. DFT tried 3 of its lowest paths, and a lower one may exist. Moves between sites, of the spectators too, are taken to be faster than the step.", "known_errors": ["Against 15 barriers of small molecules on Ru, Rh, Ir and NiAl, derived from measurements (three are those of functionals that match molecular beams, one of them RPBE), the mean absolute error was 0.41 eV (46% of the mean size) in rev-vdW-DF2, 0.50 (55%) in r²SCAN+rVV10, 0.35 (39%) in optB88-vdW and 0.16 (18%) in RPBE. On average rev-vdW-DF2 put the 7 from the gas 0.56 eV (77%) too low, the 5 splittings on the surface 0.29 eV (31%) too low and the 3 recombinations 0.28 eV (22%) too high. In rev-vdW-DF2, 29 differences between them of over 0.2 eV (0.87 on average) were 58% off, and 86% had the right sign. So rev-vdW-DF2 missed our pass mark (0.2 eV and 25%, with differences under 50% off and 85% right in sign). RPBE met it. Trends between faces are barely tested. No measured case had a halogen, a precursor or a large ligand, or was on Mo or a silicide.", "In all 26 whole reactions that were checked against tabulated enthalpies (of metal halides, carbonyls and RuO₄), all four methods put the way from the gaseous precursor to the film too far uphill, by a mean 1.6 to 1.9 eV a molecule (47% to 57% of the mean size). Their spread doesn't show this error, and how it's shared among the steps is unknown.", "That check is of clean faces. Among spectators only two values were checked, water's binding among O on Ru and CO's barrier to burning among O on Rh (with 0.44 of a layer, against the measured 0.5), and the mean absolute error was 0.18 eV (20% of the mean size) in rev-vdW-DF2, 0.33 (37%) in r²SCAN+rVV10, 0.18 (21%) in optB88-vdW and 0.27 (30%) in RPBE. These are too few for a pass.", "A lower arrangement may exist. A fragment that is no step's reactant has seldom had such a start.", "Of 161 random states and tops on covered faces, a search twice as long from another seed found one lower by over 0.1 eV for 29 (18%), by 1.12 eV at most, and only a higher one for 25. It found one for 1 of the 2 that had none.", "In 14 random cases with no spin in the narrower cells, VASP's r²SCAN+rVV10 gave the saddles' heights over their two ends within 0.008 eV of this program's on average (1.0% of their mean size), and 0.04 eV at worst."], "outcome": "The top is a saddle that was converged on DFT's forces, with a negative curvature along its mode. DFT relaxations from its two sides gave the structures before and after it. Those could stop at 0.05 eV/Å, so either may be a shelf and no true minimum.", "top_above_the_reactants_eV": {"covered": {"rev-vdW-DF2": 0.21, "r²SCAN+rVV10": 0.16, "optB88-vdW": 0.22, "RPBE": 0.19, "range": "0.06 eV, 31% of their mean size (0.06 eV without RPBE)"}, "clean": {"rev-vdW-DF2": 0.07, "r²SCAN+rVV10": 0.2, "optB88-vdW": 0.06, "RPBE": -0.13}}, "top_above_the_free_molecule_eV": {"covered": {"rev-vdW-DF2": -2.35, "r²SCAN+rVV10": -2.96, "optB88-vdW": -2.56, "RPBE": 0.29, "range": "3.25 eV, 159% of their mean size (0.61 eV without RPBE)", "signs": "differ, but only by RPBE's"}, "clean": {"rev-vdW-DF2": -3.25, "r²SCAN+rVV10": -3.66, "optB88-vdW": -3.34, "RPBE": -1.61}}, "rise_of_the_top_from_the_clean_face_eV": {"rev-vdW-DF2": 0.9, "r²SCAN+rVV10": 0.7, "optB88-vdW": 0.77, "RPBE": 1.9, "range": "1.20 eV, 112% of their mean size (0.20 eV without RPBE)", "signs": "agree"}, "entrance": "PET-MAD pressed the molecule through the layer onto the slab and lifted it off in several ways, and DFT relaxed only the highest point of the lowest one or two, with the height of its centre held and springs that keep its bonds from stretching far, which can raise it. A point whose layer then moved by over 0.8 Å is passed over, so the easiest way in may be lower. It lay 4.8 Å from the slab, and at 0.29 eV against the free molecule in rev-vdW-DF2. It was still 1.7 Å above the layer there, so that energy probably comes from bending the molecule or rearranging the layer, which weren't told apart. It may be a real cost of getting ready to bind, or may be the search's. The layer moved by up to 0.5 Å in that relaxation, so a point further in may lie higher.", "rates": {"about": "By transition-state theory, at kT/h over the highest in free energy of the top and the two sides, with no tunnelling, diffusion or count of equivalent paths. Where two fragments meet, a constant is per site, and is to be multiplied by both coverages. The adsorbate's atoms vibrate harmonically on a rigid slab, with imaginary modes and those under 50 cm⁻¹ raised to that, which understates the entropy of what is loosely bound. They leave out the layer's own vibrations and the entropy of its arrangements. The products apart have no energy here, so no rise to them is counted.", "°C": [200, 300, 400], "forward": {"rev-vdW-DF2_zero_point_change_to_the_top_eV": -0.01, "rev-vdW-DF2_prefactor_over_the_top_at_300_°C_per_s": "4.4e+12", "log10_rate_constant_per_s": {"rev-vdW-DF2": [10.5, 10.9, 11.2], "r²SCAN+rVV10": [11.0, 11.3, 11.5], "optB88-vdW": [10.4, 10.8, 11.1], "RPBE": [10.7, 11.1, 11.3], "range": [0.6, 0.5, 0.4], "range_without_RPBE": [0.6, 0.5, 0.4]}}, "from_the_gas": {"about": "Of an ideal gas that is trapped at every collision, and then either leaves or takes this step, on 15 sites a nm². It assumes a free way to where the path begins, which may be a ready hole in the layer, so the real chance may be orders of magnitude lower.", "collisions_per_site_and_s_at_10_Pa": [4600.0, 4100.0, 3800.0], "log10_chance_per_collision_if_the_way_in_is_free": {"rev-vdW-DF2": [0.0, 0.0, 0.0], "r²SCAN+rVV10": [0.0, 0.0, 0.0], "optB88-vdW": [0.0, 0.0, 0.0], "RPBE": [-9.7, -9.0, -8.4], "range": [9.7, 9.0, 8.4], "range_without_RPBE": [0.0, 0.0, 0.0]}}}, "in_rev-vdW-DF2": {"apart": {"RhCl(PF3)2*": "Rh to 3 Rh; Cl to 1 Rh"}, "along_the_path": {"before": {"eV_against_the_top_on_the_structures_mesh": -0.2, "parting_Rh1–Cl2_Å": 2.44, "bonded": "Rh to 3 Rh; Cl to 1 Rh"}, "top": {"eV_against_the_top_on_the_structures_mesh": 0.0, "parting_Rh1–Cl2_Å": 3.21, "bonded": "Rh to 3 Rh; Cl to 3 Rh"}, "after": {"eV_against_the_top_on_the_structures_mesh": -0.01, "parting_Rh1–Cl2_Å": 3.56, "bonded": "Rh to 3 Rh; Cl to 3 Rh"}}, "at_the_top": {"bonds_to_the_slab_Å": {"Rh1–Rh(s)": [2.56, 2.59, 2.76], "Cl2–Rh(s)": [2.38, 2.45, 2.8]}, "own_bonds_Å": {"Rh1–P4": 2.19, "F3–P4": 1.58, "P4–F5": 1.57, "P4–F6": 1.57, "Rh1–P8": 2.19, "F7–P8": 1.57, "P8–F9": 1.57, "P8–F10": 1.58}, "bader_charge_e": -0.13, "bader_charges_e": {"Rh1": -0.04, "Cl2": -0.33, "F3": -0.8, "P4": 2.47, "F5": -0.78, "F6": -0.79, "F7": -0.78, "P8": 2.49, "F9": -0.78, "F10": -0.8}, "work_function_eV": {"the_layer_alone": 6.87, "with_it": 6.53}, "wavenumbers_cm-1": "39i 27 42 48 53 67 70 77 90 127 165 172 177 195 211 237 259 280 343 348 356 358 480 493 799 814 829 841 858 871", "to_the_nearest_spectators_Å": ["F10–O(l) 2.93", "F6–O(l) 2.96", "F3–O(l) 3.03"], "structure_Å": "Rh1 0.00 0.00 1.97; Cl2 -2.01 2.50 1.88; F3 -1.97 -2.41 2.99; P4 -0.61 -1.66 3.25; F5 -0.78 -1.45 4.80; F6 0.34 -2.91 3.28; F7 1.77 0.08 4.70; P8 1.40 0.87 3.40; F9 1.06 2.26 4.05; F10 2.87 1.19 2.91; Rh(s) -0.98 -1.06 -0.19; Rh(s) 1.69 -1.01 0.03; Rh(s) 0.42 1.30 -0.20; Rh(s) -3.66 3.63 -0.09; Rh(s) -2.28 1.26 -0.14; Rh(s) -0.96 3.62 -0.04; O(l) 3.14 4.09 2.65; O(l) -1.03 -5.52 2.99; O(l) -4.88 -1.69 2.56"}}, "notes": ["Where a top lies below the reactants or the products, the barrier is only the rise to the higher of those."], "doubts": ["Some of these results are doubtful; see the notes after them."], "notes_on_the_results": {"doubts": ["On PET-MAD 12 of 64 starts of RhCl(PF3)2* on the clean face broke up, so it may split as it lands. Its state is only the lowest that stayed whole."]}, "run_times": ["a search for a fragment's layers with the learned potential PET-MAD (162 atoms): 3,281 s on 16 vCPUs (AMD EPYC).", "anneals by molecular dynamics, and relaxations with a learned potential, and not DFT (124 atoms): 139 s on one shared H100.", "relaxations with a learned potential, and not DFT (124 atoms): 2 s on one shared H100.", "rev-vdW-DF2 relaxation of a slab in our DFT code, 4 runs (124 atoms): 182 to 451 s each on 16 vCPUs (AMD EPYC, Intel Xeon).", "rev-vdW-DF2 single point on a slab in our DFT code, with a search for lower electronic states, 2 runs (124 atoms): 210 to 1,522 s each on 16 vCPUs (Intel Xeon).", "a search for a fragment's poses with the learned potential PET-MAD (110 atoms): 782 s on 16 vCPUs (AMD EPYC).", "a search for a step's saddles with the learned potential PET-MAD, 2 runs (110 to 134 atoms): 1,114 to 2,335 s each on 16 vCPUs (AMD EPYC).", "a search for a fragment's poses among spectators with the learned potential PET-MAD (134 atoms): 1,391 s on 16 vCPUs (Intel Xeon).", "rev-vdW-DF2 search for a saddle and its ends in our DFT code, with the learned potential PET-MAD choosing the steps (134 atoms): 4,405 s on 16 vCPUs (AMD EPYC).", "r²SCAN+rVV10 single point on a slab in our DFT code, with a search for lower electronic states, 2 runs (124 to 134 atoms): 352 to 574 s each on 16 vCPUs (AMD EPYC).", "optB88-vdW single point on a slab in our DFT code, with a search for lower electronic states, 2 runs (124 to 134 atoms): 154 to 226 s each on 16 vCPUs (AMD EPYC, Intel Xeon).", "RPBE single point on a slab in our DFT code, with a search for lower electronic states, 2 runs (124 to 134 atoms): 93 to 375 s each on 16 vCPUs (AMD EPYC, Intel Xeon).", "a run of our DFT code that needed more memory (134 atoms): 1,096 s on 16 vCPUs (AMD EPYC).", "rev-vdW-DF2 single point on a slab in our DFT code, with a search for lower electronic states (134 atoms): 428 s on 32 vCPUs (AMD EPYC).", "rev-vdW-DF2 force constants of an adsorbate by finite differences in our DFT code, 2 runs (134 atoms): 1,120 to 1,349 s each on 16 vCPUs (AMD EPYC)."]}